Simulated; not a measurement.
{"material": "amorphous Si₅₇K₃₀P₁₃ oxide", "nominal_atomic_percent": {"K": 11.47, "O": 61.76, "P": 4.97, "Si": 21.8}, "how_its_cells_were_made": "The learned potential PET-MAD-S 1.6 cooled 6 melts of about 98 atoms (starting temperature 4100 to 4400 K) at 89 to 96 K/ps, with its pressure corrected to DFT's, to 45% of their starting temperature, and then to 300 K in a few ps. VASP, in r²SCAN+rVV10 without spin, then relaxed each glass's atoms and volume at 0 K. Springs kept the hot anions from pairing. So fast a quench leaves more disorder than a real glass has, and the composition may really crystallise or unmix.", "cell": "Number 1 of 6. One cell's values scatter about the glass's.", "atoms_in_the_cell": {"K": 11, "O": 62, "P": 5, "Si": 22}, "structure": {"method": "A learned potential's quench, last relaxed in r²SCAN+rVV10 by our DFT code.", "cubic_cell_side_angstrom": 11.465, "positions_angstrom": {"K": [[9.16, 1.18, 10.42], [5.42, 11.04, 9.59], [2.49, 3.9, 6.31], [8.99, 8.92, 8.67], [5.5, 0.18, 3.14], [1.17, 10.68, 8.83], [0.44, 3.94, 9.63], [1.52, 1.66, 0.7], [0.23, 9.65, 1.61], [1.92, 0.08, 3.98], [10.98, 3.26, 4.26]], "O": [[0.24, 6.29, 0.16], [8.79, 5.67, 4.48], [6.07, 0.3, 6.09], [8.58, 3.7, 2.07], [1.37, 7.29, 2.36], [3.15, 1.18, 9.76], [0.53, 6.55, 9.16], [1.61, 5.3, 4.01], [7.68, 0.03, 8.28], [6.87, 9.45, 6.95], [2.46, 10.86, 1.52], [4.0, 9.97, 4.41], [0.63, 8.14, 7.19], [9.74, 6.89, 10.14], [7.0, 3.64, 0.03], [6.62, 2.67, 6.95], [8.37, 8.26, 0.94], [10.55, 0.82, 1.38], [2.64, 7.09, 11.39], [9.25, 2.2, 7.35], [8.28, 5.79, 0.71], [2.38, 8.15, 8.87], [2.62, 7.69, 4.72], [1.86, 2.81, 3.11], [0.12, 8.62, 10.59], [11.07, 0.89, 6.26], [4.26, 8.82, 1.41], [4.71, 8.05, 6.2], [0.1, 7.37, 4.79], [8.24, 4.56, 6.72], [8.13, 1.17, 2.64], [3.12, 3.57, 8.82], [4.0, 4.37, 3.43], [5.76, 5.17, 9.69], [4.28, 1.65, 7.6], [5.03, 11.2, 0.6], [9.74, 3.7, 11.11], [9.57, 7.8, 6.08], [8.8, 8.05, 3.53], [4.67, 7.61, 9.88], [4.75, 2.47, 5.15], [2.18, 6.11, 7.34], [9.12, 10.32, 2.27], [10.56, 9.97, 6.86], [0.06, 3.23, 6.97], [6.44, 7.12, 7.99], [2.22, 4.97, 1.48], [6.24, 4.68, 4.84], [7.12, 7.29, 10.5], [5.27, 2.56, 9.73], [11.19, 1.43, 8.75], [8.27, 3.1, 4.51], [11.12, 9.81, 4.68], [7.12, 7.31, 5.47], [6.16, 2.86, 2.96], [3.23, 9.67, 10.73], [10.26, 0.52, 4.04], [7.7, 3.47, 9.09], [6.23, 7.03, 1.37], [4.94, 7.55, 3.63], [8.58, 11.07, 5.68], [6.65, 9.29, 2.59]], "P": [[3.83, 2.29, 9.04], [1.47, 7.18, 8.03], [11.16, 7.2, 10.42], [7.51, 7.06, 0.5], [10.84, 1.96, 7.38]], "Si": [[4.05, 8.44, 4.73], [7.4, 11.01, 6.81], [5.26, 3.63, 4.08], [9.61, 0.41, 2.56], [8.63, 7.24, 4.92], [1.65, 6.42, 1.01], [10.25, 11.04, 5.52], [6.25, 8.01, 6.63], [7.84, 4.55, 5.15], [5.43, 8.23, 2.28], [8.23, 9.04, 2.42], [8.01, 3.19, 7.55], [2.41, 4.27, 2.98], [6.39, 3.71, 10.0], [8.53, 4.13, 0.5], [3.2, 8.13, 10.3], [11.03, 8.62, 5.89], [1.42, 6.94, 4.0], [7.78, 2.68, 3.01], [3.74, 10.31, 0.77], [5.93, 6.75, 9.46], [5.44, 1.73, 6.45]]}}, "density": {"method": "The volume that VASP's r²SCAN+rVV10 gave after the learned potential's quench.", "known_error": "It was 4% from the measured density (root mean square) in 45 oxide glasses and dense films.", "g_per_cm3": 2.42}, "thermal_conductivity": {"method": "Calculated by the harmonic theory of Allen and Feldman, in r²SCAN+rVV10 without spin, by our plane-wave PAW DFT code. That relaxed the cell's atoms again at its volume, to 0.003 eV/Å, and found its force constants by perturbation theory, at 500 eV and Γ. They were interpolated to 4×4×4 wavevectors, with the long-ranged forces of the Born charges. A mode's diffusivity sums its couplings to the others by the heat flux, and we gave that sum's delta function a Gaussian's standard deviation of 1.4 meV, which is four spacings of the lower half of the modes. The modes have Bose–Einstein statistics, and the structure is frozen at every temperature. Anharmonicity, the long free paths of sound waves, any electrons' heat and a film's interfaces are left out.", "known_error": "It usually reads low, and it failed its check on films. For about 55 bulk oxide glasses at room temperature, it gave a median 0.8 of the measured value, and 0.65 to 1.1 for eight in ten. About a quarter of those were measured as diffusivities, which we multiplied by our own heat capacities. For 19 oxide and nitride films the median was 0.8 too, but that range was 0.5 to 1.6, and it predicted the changes between one laboratory's films no better than assuming none. In–Zn and In–Ga–Zn oxides read 0.45 to 0.75, and no oxide of Hf or Zr could be checked. Other temperatures are nearly unchecked, and the cold values can be much lower still, as Si₃N₄'s was at 100 K.", "at_300_k_w_per_m_k": 0.695, "along_x_y_and_z_at_300_k_w_per_m_k": [0.618, 0.666, 0.8], "by_temperature_w_per_m_k": {"100 K": 0.393, "150 K": 0.512, "200 K": 0.593, "250 K": 0.651, "300 K": 0.695, "400 K": 0.755, "500 K": 0.793, "600 K": 0.818}}, "dielectric_response": {"method": "Perturbation theory in r²SCAN+rVV10 by our DFT code, on a shifted 2×2×2 mesh, with the ions' part from the harmonic modes at Γ. One soft mode can dominate that part in a cell.", "known_error": "These weren't themselves checked against measurements. In 356 oxide cells both constants were a median 2% above those of a method in VASP, whose static constant erred by about 25% against measured oxides. That one was 1.6 to 1.8 times too high for five of nine films with much La or Zr, and only 0.4 to 0.6 of the four highest measured constants, those of Nb₂O₅, SrTa₂O₆, LaLuO₃ and a bismuth borate.", "electronic_dielectric_constant": 2.26, "static_dielectric_constant": 5.45, "mean_born_charges_e": {"K": 1.18, "O": -1.61, "P": 3.37, "Si": 3.17}}, "run_times": ["r²SCAN+rVV10 relaxation, perturbation theory with a field and Allen–Feldman sums in our DFT code (100 atoms): 507 s on 16 vCPUs (Intel Xeon)."]}